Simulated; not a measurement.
{"formula": "Y2CrB6", "space_group": "Pbam", "property": "Bader charges", "method": {"name": "r²SCAN, with Bader's analysis of the density", "program": "our DFT code", "known_error": "In our tests on over 100 crystals, our DFT code's and VASP's mean charges of an element differed by 0.01 e in the median, and by about 0.3 e at most, in perchlorates, where our DFT code's match a calculation with all the electrons."}, "notes": ["Sites are numbered by element in the order of the structure's list, and are given only where an element's atoms differ by 0.05 e or more.", "A Bader charge is not an oxidation state: in a salt it's usually smaller, and in an alloy it also counts how the atoms share the space.", "Our own script averages the atoms' charges, and gives any maximum of the density on a bond between two like atoms of a non-metal or metalloid to those atoms.", "Electrons between the atoms, as in an electride, count as an atom's unless the density has a maximum there.", "The remaining notes are on the crystal's structure and ground state.", "r²SCAN puts the magnetic metals Cr, Fe and Co too low in energy beside many of their compounds, so one that has been made can seem unstable, most of all where that element is among its competing phases.", "r²SCAN can give a metal moments that are too large, or that the real one lacks, and can choose the wrong order."], "caution": "The crystal's structure or ground state is in some doubt; see the notes after the results.", "values": {"mean_charges_e": {"Y": 1.7, "Cr": 0.86, "B": -0.71}, "charges_of_unlike_sites_e": {"Y1": 1.63, "Y2": 1.78, "B1": -0.72, "B2": -0.65, "B3": -0.83, "B4": -0.65, "B5": -0.71, "B6": -0.71}, "mean_basin_volumes_Å3": {"Y": 12.6, "Cr": 10.4, "B": 10.0}}, "structure": {"cell": {"a": 9.196, "b": 11.564, "c": 3.603}, "sites": [["Y", "4g", 0.0579, 0.1296, 0], ["Y", "4g", 0.1763, 0.4146, 0], ["Cr", "4g", 0.1391, 0.6795, 0], ["B", "4h", 0.0166, 0.2886, 0.5], ["B", "4h", 0.053, 0.5672, 0.5], ["B", "4h", 0.1048, 0.9705, 0.5], ["B", "4h", 0.1317, 0.8139, 0.5], ["B", "4h", 0.2092, 0.2352, 0.5], ["B", "4h", 0.2531, 0.0817, 0.5]], "relaxed_in": "r²SCAN", "starting_structure": "a guess, made by putting other elements into a known structure and scaling its cell"}, "ground_state": {"method": "r²SCAN", "program": "our DFT code", "energy_above_hull_meV_per_atom": 35, "magnetic_order": "antiferromagnetic", "kind_of_order_is_decided_in_this_method": false}, "notes_on_the_results": {"notes": ["The remaining notes are on the crystal's structure and ground state.", "The magnetic order is undecided, since the lowest states are too close to rank with confidence."]}, "run_times": {"this_property": ["Our DFT code, r²SCAN single point with Bader charges (72 atoms, 126 k-points, spin-polarised): 3.7 min on 16 vCPUs (Intel Xeon)."]}}